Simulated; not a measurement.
{"formula": "MnIn2Cr2S6", "space_group": "C2/m", "property": "altermagnetism and spin splitting", "method": {"name": "r²SCAN", "program": "dft", "known_error": "Its classing of a given order agreed with a second analysis for all 137 antiferromagnets in our tests, so it is as sure as the calculated order and structure."}, "notes": ["These values belong to the calculated collinear order, which may well not be the real one, and another order would have others.", "The remaining notes are on the crystal's structure and ground state.", "Without a U, r²SCAN can turn an insulating sulfide or selenide with moments into a metal, as r²SCAN did GaV₄S₈ in our tests, though most such metals had no gap in HSE06 either.", "r²SCAN can give a metal moments that are too large, or that the real one lacks, and can choose the wrong order."], "caution": "The crystal's structure or ground state is in some doubt; see the notes after the results.", "values": {"is_altermagnet": false, "largest_spin_moment_within_a_sphere_μB": 4.21}, "structure": {"cell": {"a": 6.303, "b": 10.902, "c": 6.582, "beta": 108.51}, "sites": [["Mn", "2a", 0, 0, 0], ["In", "4h", 0, 0.1669, 0.5], ["Cr", "4g", 0, 0.3343, 0], ["S", "4i", 0.2627, 0, 0.7805], ["S", "8j", 0.2384, 0.1754, 0.2192]], "relaxed_in": "r²SCAN", "starting_structure": "a calculated one from the Alexandria database"}, "ground_state": {"method": "r²SCAN", "program": "dft", "energy_above_hull_meV_per_atom": 120, "magnetic_order": "antiferromagnetic"}, "notes_on_the_results": {"notes": ["In the calculated order, spins are opposed in all of the Cr–Cr pairs at 3.61 Å and in 1/3 of the Cr–Mn pairs at 3.64 Å. The real crystal's pattern can be another.", "It isn't an altermagnet, since a translation takes one spin's atoms to the other's, which makes the two spins' bands the same at every k-point. None of the orders that were searched is one.", "The remaining notes are on the crystal's structure and ground state.", "In its magnetic order, a distortion strains the crystal by up to 0.2% and shifts atoms by up to 0.02 Å, which is averaged out in the structure that is given."]}}